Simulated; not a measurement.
{"formula": "BaAgAuF6", "space_group": "C2", "property": "relaxed structure and formation energy", "method": {"name": "r²SCAN", "program": "our DFT code", "known_error": "On oxides and halides in our tests, it missed measured formation enthalpies by 0.07 eV per atom and volumes by 1% on average. Its competing phases and elements may have used any of our builds. Put on one zero, their energies agreed within 0.13 meV per atom in nine of ten, but about one magnetic run in fifty ended in another state."}, "notes": ["A learned potential took the relaxation's first steps, and DFT finished it. No distortion of lower symmetry was looked for, except any that an order of spins or orbitals brings, so the crystal may be unstable against one.", "The values with spin–orbit coupling rest on a further run, with no atom moved. All the others leave it out. In our tests on six compounds, our DFT code and VASP differed by 0.01 eV per atom on average in the coupling's effect on the formation energy.", "The hull is built from a list of measured and predicted phases of these elements, in the same method. Most of those were relaxed by a learned potential and then loosely by DFT, which in a few left the potential's cell as it was.", "In our tests the cohesive energies of 22 transition metals missed by 0.4 eV per atom on average, and a compound carries its elements' errors in proportion.", "A label such as F1 counts that element's sites, in the structure's order.", "The formation energy is relative to fcc Ag, bcc Ba, fcc Au and F₂ molecules.", "Our list of phases has no other structure of this formula, so none was compared.", "r²SCAN puts Cu's and Ag's filled d levels too high, so such a compound's gap is typically 1 to 2 eV too narrow, and can close."], "values": {"formation_energy_eV_per_atom": -2.182, "energy_above_hull_meV_per_atom": 73, "cohesive_energy_eV_per_atom": 3.69, "band_gap_eV": 0.7, "gap_is_direct": false, "least_direct_gap_eV": 0.85, "density_g_per_cm3": 5.94, "volume_Å3_per_atom": 17.28, "magnetic_order": "none", "formation_energy_with_spin_orbit_eV_per_atom": -2.195, "band_gap_with_spin_orbit_eV": 0.74, "least_direct_gap_with_spin_orbit_eV": 0.87, "dimensions_of_bonding": 3, "is_polar": true, "nearest_neighbours_Å": {"Au–F": 1.93, "Ag–F": 2.15, "Ba–F": 2.69}, "neighbours": {"Ag": "4 F (2 at 2.15 and 2 at 2.40 Å) and 2 Au at 2.88 and 2.91 Å [AgF₄ square, uneven bonds, angles 75 to 105°]", "Ba": "10 F (8 at 2.69 to 2.83 and 2 at 3.32 Å)", "Au": "4 F (2 at 1.93 and 2 at 1.94 Å) and 2 Ag at 2.88 and 2.91 Å [AuF₄ square]", "F1": "1 Ag at 2.15 Å and 2 Ba at 2.71 and 2.83 Å", "F2": "1 Au at 1.94 Å, 1 Ag at 2.40 Å (Au–F–Ag 135°) and 1 Ba at 2.77 Å", "F3": "1 Au at 1.93 Å and 2 Ba at 2.69 and 3.32 Å"}, "lowest_mixture_of_other_formulas": [{"formula": "AgAuF4", "space_group": "I4/mcm", "share_of_atoms": 0.667, "formation_energy_eV_per_atom": -1.29, "structure_is_from": "the Materials Project"}, {"formula": "BaF2", "space_group": "Fm-3m", "share_of_atoms": 0.333, "formation_energy_eV_per_atom": -4.183, "structure_is_from": "the Materials Project"}], "energy_above_that_mixture_meV_per_atom": 73}, "structure": {"cell": {"a": 8.049, "b": 5.783, "c": 7.74, "beta": 120.33}, "sites": [["Ag", "2a", 0, 0, 0], ["Ba", "2b", 0, 0.7014, 0.5], ["Au", "2a", 0, 0.5026, 0], ["F", "4c", 0.134, 0.9891, 0.3207], ["F", "4c", 0.1599, 0.5063, 0.8777], ["F", "4c", 0.2217, 0.5043, 0.2668]], "relaxed_in": "r²SCAN", "before_relaxation": {"source": "a calculated one from the Alexandria database", "space_group": "P1", "cell": {"a": 5.044, "b": 5.101, "c": 7.199, "alpha": 102.04, "beta": 102.69, "gamma": 107.78}, "sites": [["Ag", "1a", 0, 0, 0], ["Ba", "1a", 0.7019, 0.2035, 0.5013], ["Au", "1a", 0.5038, 0.5103, 0.0039], ["F", "1a", 0.1254, 0.1822, 0.3194], ["F", "1a", 0.2734, 0.4449, 0.7266], ["F", "1a", 0.3482, 0.8033, 0.1189], ["F", "1a", 0.6786, 0.2324, 0.8929], ["F", "1a", 0.7353, 0.5747, 0.2804], ["F", "1a", 0.8471, 0.7998, 0.6827]]}}, "notes_on_the_results": {"notes": ["The crystal's relaxation began in space group P1 with 9 atoms in the primitive cell, and ended within 0.03 Å of the higher symmetry of space group C2.", "Through its 4 F, Ag shares edges with 2 Ba, and corners with 2 Ba and 2 Au. Through its 10 F, Ba shares edges with 2 Ag, 4 Ba and 2 Au, and corners with 2 Ag and 2 Au. Through its 4 F, Au shares edges with 2 Ba, and corners with 2 Ag and 2 Ba.", "No moments survive from a start with parallel spins.", "The band gap is indirect, from the zone-boundary point k = (1, 0, −0.5) to a point near k = (0.42, 0.04, −0.68). The least direct gap lies at a point near k = (0.67, 0, −0.43). Here k is in the reciprocal axes of the conventional cell."]}, "run_times": {"relaxation_and_ground_state": ["The learned potential PET-MAD, first guess at the structure, which DFT may not use (9 atoms): 25 s on 4 vCPUs (AMD EPYC).", "Our DFT code, r²SCAN single point, 2 runs (9 atoms): 27 s (75 k-points, spin-polarised) and 28 s (100 k-points) on 4 vCPUs (AMD EPYC).", "Our DFT code, r²SCAN single point (9 atoms, 384 k-points): 18 s on 16 vCPUs (AMD EPYC).", "Our DFT code, r²SCAN relaxation, 2 runs (9 atoms): 21 s (280 k-points, 2 steps) and 32 s (120 k-points, 12 steps) on 16 vCPUs (AMD EPYC).", "Our DFT code, r²SCAN single point with band energies, 2 runs (9 atoms, 196 k-points): 19 s (bands at 90 k-points) and 23 s (bands at 481 k-points) on 16 vCPUs (AMD EPYC).", "Our DFT code, r²SCAN+SOC single point with band energies (9 atoms, 100 k-points, bands at 17 k-points): 38 s on 16 vCPUs (AMD EPYC).", "Together these used 46 vCPU-minutes."]}}